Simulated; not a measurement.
{"formula": "C3H9Cl3MnN2O2", "space_group": "Pca2_1", "property": "magnetic ground state among collinear orders", "method": {"name": "r²SCAN+U+rVV10 (U = 1.7 eV on Mn)", "program": "dft", "known_error": "On oxides and halides with a U in our tests, it told rightly whether a magnet has a net moment or is an antiferromagnet in 158 of 184, missed measured ordered moments by 0.3 μB on average, and gave an order to 10 of 11 that really have none. Its competing phases and elements may have used any of our builds. Put on one zero, their energies agreed within 0.13 meV per atom in nine of ten, but about one magnetic run in fifty ended in another state."}, "notes": ["The moments are spins alone, and a site's is that within a sphere whose radius is about 0.4 of its atom's shortest bond.", "In our tests on oxides of divalent Mn or Ni, the gap in r²SCAN with a U was mostly too narrow, by up to 1.8 eV."], "caution": "Some of these results are doubtful; see the notes after them.", "values": {"magnetic_order": "antiferromagnetic", "kind_of_order_is_decided_in_this_method": true, "net_moment_μB_per_formula_unit": 0.0, "site_moments_μB": {"Mn": [4.27, -4.27]}, "list_of_orders": [{"order": "the ground state's order (spins opposed in all of the Mn–Mn pairs at 4.51 Å, all at 5.74 Å and none at 9.20 Å)", "energy_meV_per_magnetic_atom": -8.3}, {"order": "spins opposed in all of the Mn–Mn pairs at 4.51 Å, all at 5.74 Å and all at 9.20 Å", "energy_meV_per_magnetic_atom": -8.3}, {"order": "spins opposed in all of the Mn–Mn pairs at 4.51 Å, none at 5.74 Å and none at 9.20 Å", "energy_meV_per_magnetic_atom": -8.2}, {"order": "spins opposed in all of the Mn–Mn pairs at 4.51 Å, none at 5.74 Å and all at 9.20 Å", "energy_meV_per_magnetic_atom": -8.2}, {"order": "parallel spins", "energy_meV_per_magnetic_atom": 0}]}, "structure": {"cell": {"a": 11.466, "b": 9.199, "c": 9.003}, "sites": [["N", "4a", 0.0391, 0.058, 0], ["N", "4a", 0.1176, 0.8587, 0.072], ["H", "4a", -0.017, 0.1304, 0.9508], ["H", "4a", 0.0331, 0.1485, 0.4317], ["H", "4a", 0.1264, 0.6643, 0.6477], ["H", "4a", 0.13, 0.7495, 0.0859], ["H", "4a", 0.1424, 0.3503, 0.5102], ["H", "4a", 0.1553, 0.2078, 0.1076], ["H", "4a", 0.1887, 0.6606, 0.8019], ["H", "4a", 0.2031, 0.3474, 0.354], ["H", "4a", 0.2571, 0.9491, 0.2025], ["Mn", "4a", 0.0023, 0.5176, 0.3266], ["C", "4a", 0.0312, 0.9141, 0.9917], ["C", "4a", 0.1326, 0.096, 0.0873], ["C", "4a", 0.1825, 0.9694, 0.133], ["O", "4a", 0.1119, 0.6608, 0.7548], ["O", "4a", 0.1268, 0.3528, 0.4031], ["Cl", "4a", 0.103, 0.5038, 0.0757], ["Cl", "4a", 0.1374, 0.2919, 0.7423], ["Cl", "4a", 0.1473, 0.7084, 0.4138]], "relaxed_in": "r²SCAN+U+rVV10 (U = 1.7 eV on Mn)", "starting_structure": "a measured one from the Crystallography Open Database"}, "ground_state": {"method": "r²SCAN+U+rVV10", "program": "dft", "energy_above_hull_meV_per_atom": 128}, "notes_on_the_results": {"notes": ["By their coarse meshes of k-points, the list's energies can be several meV off.", "Spins are opposed in all of the Mn–Mn pairs at 4.51 Å and in all at 5.74 Å. The spins form alternating (101) layers, 3.5 Å apart.", "This is the lowest state found from 14 collinear starts. The list's distances and energies, per Mn, are from rougher runs with fewer k-points, on the structure relaxed from parallel spins. With the two compared states relaxed and with the full k-points, this state lies 8.4 meV per Mn below parallel spins. The list leaves out further states, from −4.3 up."]}}